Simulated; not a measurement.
{"formula": "YbZn2As2", "space_group": "P-3m1", "property": "Bader charges", "method": {"name": "r²SCAN, with Bader's analysis of the density", "program": "our DFT code", "known_error": "In our tests on over 100 crystals, our DFT code's and VASP's mean charges of an element differed by 0.01 e in the median, and by about 0.3 e at most, in perchlorates, where our DFT code's match a calculation with all the electrons."}, "notes": ["A Bader charge is not an oxidation state: in a salt it's usually smaller, and in an alloy it also counts how the atoms share the space.", "Our own script averages the atoms' charges, and gives any maximum of the density on a bond between two like atoms of a non-metal or metalloid to those atoms.", "Electrons between the atoms, as in an electride, count as an atom's unless the density has a maximum there.", "The values leave out spin–orbit coupling.", "The remaining notes are on the crystal's structure and ground state.", "r²SCAN binds trivalent Yb too weakly, by about 0.6 eV for each Yb atom beyond its usual error, and divalent YbCl₂ by 0.4, in our tests against measurement."], "caution": "The crystal's structure or ground state is in some doubt; see the notes after the results.", "values": {"mean_charges_e": {"Yb": 1.45, "Zn": 0.55, "As": -1.27}, "mean_basin_volumes_Å3": {"Yb": 16.6, "Zn": 14.9, "As": 27.8}}, "structure": {"cell": {"a": 4.155, "c": 6.818}, "sites": [["Yb", "1a", 0, 0, 0], ["Zn", "2d", "1/3", "2/3", 0.365], ["As", "2d", "1/3", "2/3", 0.7444]], "relaxed_in": "r²SCAN", "starting_structure": "a calculated one from the Materials Project"}, "ground_state": {"method": "r²SCAN", "program": "our DFT code", "energy_above_hull_meV_per_atom": 0, "magnetic_order": "none"}, "notes_on_the_results": {"notes": ["The remaining notes are on the crystal's structure and ground state.", "r²SCAN puts ytterbium's filled 4f states too high, which often closes a gap. In that functional the crystal's electrons nearly fill whole bands, so the real one may well be a semiconductor.", "Spin–orbit coupling takes the ground state's density of states at the Fermi level from 0.14 to 1.52 per eV per atom. So large a change may come from a sharp peak, and is then unreliable."]}, "run_times": {"this_property": ["Our DFT code, r²SCAN single point with Bader charges (5 atoms, 1,125 k-points): 22 s on 4 vCPUs (AMD EPYC)."]}}